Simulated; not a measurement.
{"layers_of": "NH2", "formula": "H2N", "series": "Only the coverage changes.", "face": "Mo(111)", "about": "Part of a network of reactions for the thermal atomic layer deposition of Mo on itself. The slab was cut from the crystal at rev-vdW-DF2's lattice (a = 3.149 Å), and is 9.7 Å thick, with its lowest 50% of atoms held. In rev-vdW-DF2 its surface energy is 8% above that of the lowest face that was tried, (110). In rev-vdW-DF2's tests of this slab with Cl, CO and an adatom, a finer k-mesh than the energies' moved an energy of adsorption by up to 0.03 eV (1.5%), a wider cell (where the site was the same) by 0.010 eV (0.6%), and more held layers by 0.06 eV (3.7%), where the percentages are of those energies' mean size.", "method": "Plane-wave PAW DFT in our DFT code. rev-vdW-DF2 made the structures and vibrations, from starts that learned potentials proposed, and r²SCAN+rVV10, optB88-vdW and RPBE are single points on those structures. optB88-vdW is close kin to rev-vdW-DF2, so their agreement shows little. RPBE has no dispersion, so it binds large fragments too weakly, to the slab and to each other. A star marks what is adsorbed. Energies are electronic, with no zero-point energy unless they say so. PET-MAD ran with D3 dispersion. The slab is Mo84, with its lowest 42 atoms held, in a cell of 1.20 nm² by 25 Å, with a dipole correction. Its k-mesh is 2×2 shifted for structures and 3×3 shifted for energies, which are extrapolated from a Gaussian smearing of 0.2 eV. Each energy had a search for lower electronic states. rev-vdW-DF2's also tested for a magnet, and the other methods have spin only where it found one. Each layer is the lowest that was found with every copy whole and touching the slab, and with no atom of the slab over about 1.8 Å from its site. It has to repeat with the cell, so an order that doesn't fit is missed. Copies may not come within bonding distance, of about 1.25 single bonds, except by metal, Si or B atoms, or as bare P. Nothing here tests a layer against breaking up, or against a compound of the film.", "known_errors": ["Against 9 binding energies of H, O and small molecules on Ru, Rh and Ir, derived from measurements, the mean absolute error was 0.33 eV (29% of the mean size) in rev-vdW-DF2, 0.49 (43%) in r²SCAN+rVV10, 0.33 (29%) in optB88-vdW and 0.29 (25%) in RPBE. In rev-vdW-DF2, all of them were too strong. RPBE's error is mostly that of NH₃ and two alkanes, which it binds too weakly or not at all. In rev-vdW-DF2, 7 differences between them of over 0.2 eV (0.61 on average) were 25% off, and 100% had the right sign. So rev-vdW-DF2 missed our pass mark (0.2 eV and 25%, with differences under 50% off and 85% right in sign). Trends between faces are barely tested. No measured case had a halogen, a precursor or a large ligand, or was on Mo or a compound.", "Against the 7 densest layers seen in vacuum on Ru and Rh, the mean absolute error was 0.10 of a layer (17% of the mean size) in rev-vdW-DF2, 0.14 (23%) in r²SCAN+rVV10, 0.10 (17%) in optB88-vdW and 0.08 (14%) in RPBE. Ours end where one more molecule binds by under 30 kT, partly at assumed temperatures, and Cl's and Br's were 56% and 31% too dense in rev-vdW-DF2, though slow sticking may limit the measured ones. Against 2 measured falls of binding with coverage on Ru, the mean absolute error was 0.18 eV (41% of the mean size) in rev-vdW-DF2, 0.15 (34%) in r²SCAN+rVV10, 0.18 (40%) in optB88-vdW and 0.07 (16%) in RPBE. So rev-vdW-DF2 met our pass mark (20% in the layers, and 0.2 eV and 50% in the falls). No measured case was of a large ligand, or on Mo or a compound.", "For 42 random fragments and faces, a search twice as long from another seed differed by 0.010 eV a copy on average over 216 counts (4% of their mean change with coverage), and 0.24 at worst, where no atom of the slab had moved by over 0.8 Å. Where one had, it was 0.037 eV a copy on average over 69 counts (11% of their mean change with coverage), and 0.23 at worst.", "In 54 random cases with no spin in the narrower cells, VASP's r²SCAN+rVV10 gave the changes in a copy's mean energy with coverage within 0.011 eV of this program's on average (2.4% of their mean size), and 0.05 eV at worst."], "search": "At each count the learned potential PET-MAD began 64 to 112 relaxations, of ordered and random arrangements and of changes to the lowest. Another learned potential also ranked the lowest, with short anneals. DFT relaxed up to 4 of each count, and a lower one may exist.", "reaction": "NH3(g) → NH2* + 0.5 H2(g)", "how_to_read": "A further copy's energy is the mean for those added since the row before. Structures have z from the clean slab's highest atom. Distances between copies leave out H. Only the last listed copy vibrates, with everything else still, and it needn't be a typical one.", "clean_face_in_rev-vdW-DF2": {"sides_Å": [[11.78, 0.0], [-5.89, 10.2]], "repeats_of_its_smallest_cell": 7, "work_function_eV": 4.27, "highest_atoms_Å": "Mo 2.52 6.31 -1.44; Mo 5.88 3.40 -1.44; Mo 9.25 0.48 -1.44; Mo -1.69 4.86 -1.44; Mo 1.68 1.94 -1.44; Mo -0.85 9.23 -1.44; Mo 6.72 7.77 -1.44; Mo -0.01 6.80 -0.72; Mo 3.36 3.88 -0.72; Mo 6.73 0.97 -0.72; Mo 7.57 5.34 -0.72; Mo -0.85 2.43 -0.72; Mo -3.37 9.71 -0.72; Mo 4.20 8.26 -0.72; Mo 1.67 8.74 0.00; Mo 5.04 5.83 0.00; Mo 8.41 2.91 0.00; Mo -2.53 7.28 0.00; Mo 0.83 4.37 0.00; Mo 4.20 1.45 0.00; Mo -0.01 0.00 0.00"}, "layers": [{"copies": 1, "per_nm²": 0.8, "each_further_copy_eV": {"rev-vdW-DF2": -1.22, "r²SCAN+rVV10": -1.33, "optB88-vdW": -1.25, "RPBE": -0.77, "range": "0.56 eV, 49% of their mean size (0.11 eV without RPBE)", "signs": "agree"}, "in_rev-vdW-DF2": {"copies_by_their_bonds": {"N to 2 Mo": 1}, "bonds_to_the_slab_Å": {"N–Mo": "2.15 to 2.21"}, "mean_bader_charge_e": -0.52, "work_function_eV": 4.0, "largest_move_of_a_slab_atom_Å": 0.09, "the_last_copy's_wavenumbers_cm-1": "77 294 457 537 662 674 1471 3333 3416", "structure_Å": "N 4.78 8.95 1.40; H 5.31 8.31 1.99; H 4.06 9.40 1.98"}}, {"copies": 4, "per_nm²": 3.3, "each_further_copy_eV": {"rev-vdW-DF2": -1.22, "r²SCAN+rVV10": -1.33, "optB88-vdW": -1.24, "RPBE": -0.74, "range": "0.59 eV, 52% of their mean size (0.11 eV without RPBE)", "signs": "agree"}, "mean_of_all_copies_eV": {"rev-vdW-DF2": -1.22, "r²SCAN+rVV10": -1.33, "optB88-vdW": -1.24, "RPBE": -0.74}, "in_rev-vdW-DF2": {"copies_by_their_bonds": {"N to 2 Mo": 3, "N to 3 Mo": 1}, "bonds_to_the_slab_Å": {"N–Mo": "2.15 to 2.50"}, "to_the_nearest_other_copy_Å": "4.37 to 4.75", "mean_bader_charge_e": -0.56, "work_function_eV": 3.29, "largest_move_of_a_slab_atom_Å": 0.16, "the_last_copy_is_bonded": "N to 2 Mo", "the_last_copy's_wavenumbers_cm-1": "71 280 445 535 650 675 1464 3296 3390", "structure_Å": "N 11.26 1.58 1.40; H 12.01 1.98 1.97; H 10.45 1.43 2.00; N 5.83 0.97 1.39; H 6.15 1.68 2.06; H 5.76 0.08 1.89; N 2.93 4.84 1.22; H 2.72 5.84 1.40; H 3.09 4.37 2.11; N 8.15 4.68 1.39; H 9.03 5.01 1.80; H 7.43 4.71 2.13"}}, {"copies": 7, "per_nm²": 5.8, "each_further_copy_eV": {"rev-vdW-DF2": -1.15, "r²SCAN+rVV10": -1.26, "optB88-vdW": -1.19, "RPBE": -0.68, "range": "0.58 eV, 54% of their mean size (0.11 eV without RPBE)", "signs": "agree"}, "mean_of_all_copies_eV": {"rev-vdW-DF2": -1.19, "r²SCAN+rVV10": -1.3, "optB88-vdW": -1.22, "RPBE": -0.72}, "in_rev-vdW-DF2": {"copies_by_their_bonds": {"N to 2 Mo": 7}, "bonds_to_the_slab_Å": {"N–Mo": "2.15 to 2.25"}, "to_the_nearest_other_copy_Å": "3.87 to 4.10", "mean_bader_charge_e": -0.57, "work_function_eV": 2.71, "largest_move_of_a_slab_atom_Å": 0.12, "the_last_copy's_wavenumbers_cm-1": "100 263 426 546 651 682 1453 3275 3380", "structure_Å": "N 11.73 2.81 1.38; H 12.46 2.19 1.76; H 11.08 3.03 2.13; N -3.79 4.56 1.40; H -2.96 4.95 1.87; H -4.56 4.57 2.07; N -3.44 8.80 1.37; H -2.93 9.26 2.13; H -4.34 8.49 1.76; N 3.92 4.53 1.40; H 4.41 3.84 1.99; H 3.19 4.96 1.98; N 5.87 1.16 1.41; H 5.91 0.32 2.00; H 6.22 1.94 1.97; N 0.49 7.53 1.43; H 0.94 6.88 2.07; H -0.27 7.99 1.94; N 4.36 9.19 1.36; H 4.61 8.60 2.16; H 3.67 9.88 1.67"}}, {"copies": 9, "per_nm²": 7.5, "each_further_copy_eV": {"rev-vdW-DF2": -0.95, "r²SCAN+rVV10": -1.01, "optB88-vdW": -1.01, "RPBE": -0.47, "range": "0.54 eV, 63% of their mean size (0.06 eV without RPBE)", "signs": "agree"}, "mean_of_all_copies_eV": {"rev-vdW-DF2": -1.14, "r²SCAN+rVV10": -1.24, "optB88-vdW": -1.17, "RPBE": -0.66}, "in_rev-vdW-DF2": {"copies_by_their_bonds": {"N to 2 Mo": 7, "N to 1 Mo": 2}, "bonds_to_the_slab_Å": {"N–Mo": "2.02 to 2.23"}, "to_the_nearest_other_copy_Å": "3.22 to 3.70", "mean_bader_charge_e": -0.54, "work_function_eV": 2.8, "largest_move_of_a_slab_atom_Å": 0.18, "the_last_copy_is_bonded": "N to 2 Mo", "the_last_copy's_wavenumbers_cm-1": "146 264 438 590 656 752 1440 3289 3389", "structure_Å": "N 5.83 0.71 1.35; H 5.65 -0.24 1.71; H 6.22 1.26 2.12; N 4.14 4.25 1.37; H 4.86 3.64 1.78; H 3.41 4.42 2.07; N 0.83 4.11 2.17; H 0.45 4.79 2.83; H 1.04 3.25 2.68; N 0.74 7.30 1.38; H 1.39 6.66 1.83; H -0.06 7.47 2.00; N 1.82 0.20 1.31; H 1.94 1.16 1.65; H 2.00 -0.46 2.08; N 4.74 7.55 1.40; H 5.63 7.86 1.80; H 4.03 7.57 2.14; N 8.21 4.67 1.36; H 9.11 4.98 1.75; H 7.51 4.71 2.12; N -2.39 7.76 2.13; H -2.09 8.65 2.55; H -2.74 7.15 2.87; N 10.09 2.07 1.33; H 9.81 1.14 1.65; H 10.53 2.59 2.09"}}, {"copies": 11, "per_nm²": 9.2, "each_further_copy_eV": {"rev-vdW-DF2": -0.58, "r²SCAN+rVV10": -0.6, "optB88-vdW": -0.6, "RPBE": 0.1, "range": "0.70 eV, 149% of their mean size (0.02 eV without RPBE)", "signs": "differ, but only by RPBE's"}, "mean_of_all_copies_eV": {"rev-vdW-DF2": -1.03, "r²SCAN+rVV10": -1.12, "optB88-vdW": -1.07, "RPBE": -0.53}, "in_rev-vdW-DF2": {"copies_by_their_bonds": {"N to 2 Mo": 6, "N to 1 Mo": 3, "N to 3 Mo": 2}, "bonds_to_the_slab_Å": {"N–Mo": "2.02 to 2.46"}, "to_the_nearest_other_copy_Å": "2.66 to 3.23", "mean_bader_charge_e": -0.53, "work_function_eV": 2.86, "largest_move_of_a_slab_atom_Å": 0.28, "the_last_copy_is_bonded": "N to 2 Mo", "the_last_copy's_wavenumbers_cm-1": "191 332 460 594 656 750 1472 3311 3407", "structure_Å": "N 0.35 7.59 1.37; H -0.42 8.09 1.84; H 0.68 6.85 2.00; N -2.90 10.85 1.43; H -3.66 11.41 1.83; H -2.51 10.27 2.18; N 4.31 3.60 1.23; H 3.72 3.66 2.07; H 5.30 3.57 1.49; N -0.39 1.64 1.38; H -1.21 1.78 1.98; H 0.42 2.06 1.87; N 8.45 5.56 1.30; H 7.77 5.67 2.06; H 9.27 5.04 1.63; N -4.31 8.62 1.16; H -4.97 7.82 1.10; H -4.13 8.86 2.15; N 1.29 4.59 2.11; H 2.08 5.13 2.48; H 0.70 4.27 2.88; N 5.23 6.26 2.13; H 5.04 5.59 2.88; H 5.54 7.13 2.55; N 8.40 2.49 2.13; H 8.37 1.56 2.56; H 8.40 3.19 2.87; N 3.52 8.84 1.33; H 3.70 8.14 2.06; H 3.66 9.78 1.72; N 0.06 11.05 1.34; H 0.52 11.68 2.00; H -0.14 10.17 1.81"}}, {"copies": 14, "per_nm²": 11.6, "each_further_copy_eV": {"rev-vdW-DF2": -0.14, "r²SCAN+rVV10": -0.16, "optB88-vdW": -0.15, "RPBE": 0.61, "range": "0.77 eV, 291% of their mean size (0.02 eV without RPBE)", "signs": "differ, but only by RPBE's"}, "mean_of_all_copies_eV": {"rev-vdW-DF2": -0.84, "r²SCAN+rVV10": -0.91, "optB88-vdW": -0.87, "RPBE": -0.28}, "in_rev-vdW-DF2": {"copies_by_their_bonds": {"N to 2 Mo": 6, "N to 1 Mo": 4, "N to 3 Mo": 4}, "bonds_to_the_slab_Å": {"N–Mo": "2.03 to 2.63"}, "to_the_nearest_other_copy_Å": "2.62 to 2.97", "mean_bader_charge_e": -0.51, "work_function_eV": 2.94, "largest_move_of_a_slab_atom_Å": 0.43, "the_last_copy_is_bonded": "N to 2 Mo", "the_last_copy's_wavenumbers_cm-1": "195 412 509 640 704 761 1501 3289 3376", "structure_Å": "N 0.75 7.34 1.35; H 0.02 7.74 1.95; H 1.15 6.53 1.82; N 8.47 2.69 2.47; H 9.22 3.03 3.08; H 7.68 2.45 3.07; N -2.35 10.35 1.43; H -2.98 10.70 2.16; H -1.85 9.53 1.80; N -0.29 1.43 1.44; H 0.50 1.92 1.88; H -1.07 1.40 2.11; N 3.49 3.05 1.32; H 2.58 2.89 1.76; H 4.04 3.62 1.96; N 4.23 6.11 2.06; H 4.75 6.06 2.94; H 3.27 6.40 2.23; N -2.11 7.02 2.14; H -1.38 6.44 2.56; H -2.77 7.27 2.89; N -1.40 3.83 1.01; H -1.20 3.56 1.97; H -1.63 4.84 0.97; N -4.34 8.59 1.15; H -5.11 7.91 1.10; H -4.16 8.87 2.12; N 1.14 4.44 2.15; H 0.41 4.47 2.88; H 2.04 4.63 2.59; N 6.79 5.47 1.39; H 6.89 4.63 1.97; H 7.20 6.23 1.95; N 6.31 2.45 0.96; H 6.24 2.13 1.93; H 5.81 3.35 0.84; N 4.15 9.05 1.22; H 3.63 9.86 1.59; H 4.33 8.38 1.98; N 1.15 10.17 1.41; H 0.29 10.00 1.94; H 1.80 10.69 2.01"}}, {"copies": 16, "per_nm²": 13.3, "each_further_copy_eV": {"rev-vdW-DF2": 0.12, "r²SCAN+rVV10": 0.02, "optB88-vdW": 0.15, "RPBE": 0.93, "range": "0.91 eV, 298% of their mean size (0.13 eV without RPBE)", "signs": "too near zero to tell"}, "mean_of_all_copies_eV": {"rev-vdW-DF2": -0.72, "r²SCAN+rVV10": -0.8, "optB88-vdW": -0.74, "RPBE": -0.13}, "in_rev-vdW-DF2": {"copies_by_their_bonds": {"N to 2 Mo": 6, "N to 3 Mo": 5, "N to 1 Mo": 5}, "bonds_to_the_slab_Å": {"N–Mo": "2.05 to 2.46"}, "to_the_nearest_other_copy_Å": "2.58 to 2.92", "mean_bader_charge_e": -0.51, "work_function_eV": 2.96, "largest_move_of_a_slab_atom_Å": 0.42, "the_last_copy_is_bonded": "N to 1 Mo", "the_last_copy's_wavenumbers_cm-1": "189 270 410 423 554 675 1469 3315 3413", "structure_Å": "N 7.23 0.00 1.35; H 7.98 0.52 1.85; H 6.36 0.00 1.93; N 2.07 0.96 0.84; H 1.69 1.93 0.81; H 2.20 0.67 1.82; N -2.15 6.95 2.12; H -2.69 7.35 2.89; H -1.37 6.42 2.53; N -4.26 8.62 1.18; H -4.87 7.79 1.23; H -3.98 8.91 2.13; N 0.64 7.41 1.36; H -0.10 7.89 1.87; H 1.03 6.70 1.99; N 6.24 2.39 0.90; H 5.84 3.34 0.81; H 6.24 2.09 1.88; N 3.65 3.04 1.51; H 4.35 3.55 2.07; H 2.78 3.01 2.06; N 7.70 4.75 1.39; H 6.84 4.68 1.95; H 8.38 5.31 1.93; N 8.65 2.22 2.38; H 7.79 2.18 2.94; H 9.27 2.78 2.98; N 4.45 9.03 1.22; H 3.79 9.64 1.71; H 4.76 8.29 1.87; N 5.24 6.18 2.15; H 6.09 6.40 2.68; H 4.45 6.24 2.81; N -0.58 1.45 1.41; H 0.07 1.99 2.00; H -1.48 1.36 1.91; N -1.41 3.93 0.90; H -1.36 3.68 1.89; H -1.68 4.93 0.81; N 2.70 5.37 0.96; H 2.64 6.40 0.83; H 2.91 5.15 1.94; N 0.78 4.24 2.45; H 1.52 4.57 3.09; H -0.01 3.99 3.06; N 4.51 0.38 2.15; H 4.19 0.81 3.02; H 4.32 -0.63 2.20"}}, {"copies": 21, "per_nm²": 17.5, "each_further_copy_eV": {"rev-vdW-DF2": 0.62, "r²SCAN+rVV10": 0.59, "optB88-vdW": 0.68, "RPBE": 1.48, "range": "0.89 eV, 106% of their mean size (0.09 eV without RPBE)", "signs": "agree"}, "mean_of_all_copies_eV": {"rev-vdW-DF2": -0.4, "r²SCAN+rVV10": -0.47, "optB88-vdW": -0.4, "RPBE": 0.25}, "in_rev-vdW-DF2": {"copies_by_their_bonds": {"N to 4 Mo": 7, "N to 1 Mo": 7, "N to 2 Mo": 7}, "bonds_to_the_slab_Å": {"N–Mo": "2.01 to 2.64"}, "to_the_nearest_other_copy_Å": "2.48 to 2.73", "mean_bader_charge_e": -0.49, "work_function_eV": 3.29, "largest_move_of_a_slab_atom_Å": 0.31, "the_last_copy_is_bonded": "N to 2 Mo", "the_last_copy's_wavenumbers_cm-1": "352 476 654 819 959 986 1565 3116 3201", "structure_Å": "N 7.03 6.86 0.77; H 6.68 7.85 0.64; H 7.10 6.68 1.77; N 2.86 5.39 0.79; H 2.49 6.37 0.68; H 2.83 5.15 1.79; N 6.23 2.49 0.76; H 5.87 3.47 0.64; H 6.20 2.27 1.76; N 8.65 2.20 2.37; H 7.77 2.30 2.91; H 9.28 2.81 2.91; N 1.94 8.01 2.37; H 1.07 8.09 2.92; H 2.56 8.63 2.91; N -2.28 6.55 2.37; H -3.15 6.64 2.91; H -1.65 7.15 2.92; N 6.10 9.47 2.37; H 5.23 9.59 2.92; H 6.75 10.07 2.91; N 1.09 3.65 2.34; H 1.37 2.79 2.82; H 0.86 4.32 3.08; N 4.43 0.77 2.36; H 4.27 1.47 3.08; H 4.74 -0.08 2.85; N -3.18 8.92 1.37; H -2.56 9.52 1.94; H -4.06 8.79 1.91; N 0.28 5.99 1.40; H 1.01 6.44 1.97; H -0.58 5.89 1.97; N 3.67 9.77 0.75; H 3.33 10.75 0.61; H 3.73 9.59 1.76; N 7.06 0.23 1.35; H 7.82 0.68 1.89; H 6.19 0.32 1.91; N 1.96 1.03 0.82; H 1.66 2.03 0.70; H 2.16 0.85 1.81; N -1.39 3.94 0.78; H -1.70 4.94 0.67; H -1.23 3.77 1.78; N -0.54 8.32 0.84; H -0.88 9.30 0.72; H -0.46 8.10 1.84; N -0.67 1.64 1.36; H -0.04 2.24 1.91; H -1.55 1.51 1.89; N 5.31 5.11 2.36; H 4.43 5.21 2.90; H 5.93 5.72 2.91; N 3.71 3.12 1.37; H 4.48 3.57 1.90; H 2.85 3.22 1.92; N 7.83 4.58 1.37; H 8.58 5.01 1.94; H 6.98 4.47 1.94; N 4.47 7.48 1.37; H 5.20 7.94 1.93; H 3.61 7.37 1.94"}}], "denser_layers": "With 22 copies PET-MAD's relaxations left no such layer: two copies came within bonding distance (32 starts). DFT didn't try that count. So the last row is where the search ended, and a real layer may saturate before or after it.", "whether_the_methods_agree_on_further_copies": {"margin_eV": 0.05, "on_each_member's_sign": {"agree": 5, "disagree": 2, "too_close_to_tell": 1}, "on_each_pair's_order": {"agree": 26, "disagree": 0, "too_close_to_tell": 2}}, "run_times": ["a search for a fragment's layers with the learned potential PET-MAD (168 atoms): 4,757 s on 16 vCPUs (Intel Xeon).", "anneals by molecular dynamics, and relaxations with a learned potential, and not DFT, 8 runs (87 to 147 atoms): 114 to 159 s each on one shared H100.", "relaxations with a learned potential, and not DFT, 8 runs (87 to 147 atoms): 1 to 2 s each on one shared H100.", "rev-vdW-DF2 relaxation of a slab in our DFT code, 32 runs (84 to 147 atoms): 71 to 679 s each on 16 vCPUs (AMD EPYC, Intel Xeon).", "rev-vdW-DF2 single point on a slab in our DFT code, with a search for lower electronic states, 10 runs (84 to 147 atoms): 55 to 1,680 s each on 16 vCPUs (AMD EPYC, Intel Xeon).", "r²SCAN+rVV10 single point on a slab in our DFT code, with a search for lower electronic states, 9 runs (84 to 147 atoms): 183 to 1,037 s each on 16 vCPUs (AMD EPYC, Intel Xeon).", "optB88-vdW single point on a slab in our DFT code, with a search for lower electronic states, 9 runs (84 to 147 atoms): 70 to 242 s each on 16 vCPUs (AMD EPYC, Intel Xeon).", "RPBE single point on a slab in our DFT code, with a search for lower electronic states, 9 runs (84 to 147 atoms): 58 to 168 s each on 16 vCPUs (AMD EPYC, Intel Xeon).", "rev-vdW-DF2 force constants of an adsorbate by finite differences in our DFT code, 8 runs (87 to 147 atoms): 344 to 1,358 s each on 16 vCPUs (AMD EPYC, Intel Xeon)."]}